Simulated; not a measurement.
{"material": "amorphous Er₂Mg₂O₅ on GaN", "family": "amorphous insulators on GaN and silicon carbide", "design": {"channel": "GaN", "host": "Mg", "guest": "Er", "share": 0.5, "nitrogen": 0}, "what": "one periodic stack of amorphous Er₂Mg₂O₅ and GaN(0001), with two interfaces", "formula": "Er26Ga120Mg26H18N120O74", "method": "Quenched from the melt with the learned potential PET-MAD, and partly relaxed in r²SCAN (our DFT code) with the channel's inner planes held. The barriers use this stack's line-up, HSE06 edges for the channel, and dielectric-dependent PBE0 edges for the vibrating glass. The channel is two mirrored halves, whose backs are capped with hydrogen and face each other across a gap.", "check_against_measurements": {"summary": "Barriers for holes were compared with 18 photoemission values from three groups, mostly of simple oxides on GaN. A change of insulator within one group's values was 0.63 eV off, against 1.03 eV for predicting no change, but among the metal oxides alone it was hardly better than predicting no change. Barriers for electrons failed the same check (1.6 eV off, no better than no change), and oxynitrides, the interface's own dipole and the other properties are unchecked.", "properties": {"barrier for holes": {"bar": "missed, with an error in a change of 0.63 eV, where 0.5 was allowed and predicting no change gives 1.03", "least_change_taken_as_resolved": "0.65 eV"}}, "failed": {"barrier for electrons": "an error in a change of 1.63 eV, against a bar of 0.50 and 1.60 for predicting no change"}}, "known_limit": "Against 12 measured cases on GaN and SiC, ten of this method's conduction edges were within about 0.8 eV, as often high as low. MgO's was about 3 eV too low, and that of an oxide of Al and Ti 1.5 eV too high. So a change in the barrier for electrons between insulators was no better than predicting none. Where our DFT code holds a lanthanide's 4f shell in the core, it uses pslibrary's PAW files with an added f projector. That projector was set by agreement with VASP, so a repeat in VASP isn't wholly independent.", "caveats": ["The learned potential treated Er as Y. DFT has Er with its 4f shell in the core, so the edges leave out any 4f levels.", "By our own rule, a cell is partly crystallised if its cations' strongest Bragg peak is over half a perfect crystal's. Glassy ones have 0.15 to 0.4 of it, and some lie between.", "The hybrid's gaps of these glasses can miss those of real films by about 2 eV either way. Silica's is 9.9 eV against a measured 8.9 (Afanas'ev and Stesmans, 2000), and MgO's barriers on GaN are 2.3 eV for holes and 0.1 for electrons, against a measured 1.2 and 2.8 (Supardan and colleagues, 2019)."], "against_photoemission": "This very pair wasn't compared. In the check's MgO on GaN, the insulator's conduction edge over the channel's valence edge is 2.91 eV below one group's measured value, and the barrier for holes is 1.12 eV above one group's measured value. This design may miss by another amount.", "quench_ps": 13.8, "partly_crystallised": false, "strongest_bragg_peak_of_the_cations": 0.429, "barriers_ev": {"electrons": 1.459, "holes": 1.078}, "r2scan_gap_at_one_k_point_ev": 2.204, "largest_force_left_ev_angstrom": 0.075, "structure_from_learned_potential": {"lattice_angstrom": [[9.567, 5.524, 0.0], [-9.567, 5.524, 0.0], [0.0, 0.0, 47.19]], "sites_fractional": [["Ga", 0.9984, 0.4929, 0.5935], ["Ga", 0.1672, 0.8288, 0.5954], ["Ga", 0.9991, 0.9986, 0.5948], ["Ga", 0.1652, 0.3285, 0.5944], ["Ga", 0.3316, 0.6648, 0.5936], ["Ga", 0.3329, 0.1647, 0.5964], ["Ga", 0.5046, 0.497, 0.596], ["Ga", 0.6664, 0.8326, 0.5936], ["Ga", 0.5014, 0.9986, 0.5959], ["Ga", 0.6649, 0.3282, 0.5947], ["Ga", 0.835, 0.664, 0.586], ["Ga", 0.8331, 0.1628, 0.595], ["N", 0.164, 0.6624, 0.5805], ["N", 0.333, 0.9983, 0.582], ["N", 0.1675, 0.1625, 0.5811], ["N", 0.337, 0.498, 0.5819], ["N", 0.4993, 0.8314, 0.5807], ["N", 0.4987, 0.3301, 0.5816], ["N", 0.6668, 0.6644, 0.5808], ["N", 0.8331, 0.9968, 0.5804], ["N", 0.6661, 0.1634, 0.5809], ["N", 0.8316, 0.4954, 0.5801], ["N", 0.002, 0.8325, 0.581], ["N", 1.0, 0.3281, 0.5803], ["Ga", 0.1665, 0.6664, 0.5394], ["Ga", 0.334, 0.0005, 0.5403], ["Ga", 0.1675, 0.1665, 0.5399], ["Ga", 0.3337, 0.4995, 0.54], ["Ga", 0.4996, 0.8338, 0.5396], ["Ga", 0.4993, 0.3325, 0.5401], ["Ga", 0.6643, 0.6663, 0.5386], ["Ga", 0.8336, 0.0003, 0.5395], ["Ga", 0.6665, 0.1655, 0.5398], ["Ga", 0.833, 0.4971, 0.5383], ["Ga", 0.0028, 0.8359, 0.5388], ["Ga", 0.0, 0.3319, 0.5394], ["N", 0.0, 0.5, 0.526], ["N", 0.1667, 0.8333, 0.526], ["N", 0.0, 0.0, 0.526], ["N", 0.1667, 0.3333, 0.526], ["N", 0.3333, 0.6667, 0.526], ["N", 0.3333, 0.1667, 0.526], ["N", 0.5, 0.5, 0.526], ["N", 0.6667, 0.8333, 0.526], ["N", 0.5, 0.0, 0.526], ["N", 0.6667, 0.3333, 0.526], ["N", 0.8333, 0.6667, 0.526], ["N", 0.8333, 0.1667, 0.526], ["Ga", 0.0, 0.5, 0.4845], ["Ga", 0.1667, 0.8333, 0.4845], ["Ga", 0.0, 0.0, 0.4845], ["Ga", 0.1667, 0.3333, 0.4845], ["Ga", 0.3333, 0.6667, 0.4845], ["Ga", 0.3333, 0.1667, 0.4845], ["Ga", 0.5, 0.5, 0.4845], ["Ga", 0.6667, 0.8333, 0.4845], ["Ga", 0.5, 0.0, 0.4845], ["Ga", 0.6667, 0.3333, 0.4845], ["Ga", 0.8333, 0.6667, 0.4845], ["Ga", 0.8333, 0.1667, 0.4845], ["N", 0.1667, 0.6667, 0.4709], ["N", 0.3333, 1.0, 0.4709], ["N", 0.1667, 0.1667, 0.4709], ["N", 0.3333, 0.5, 0.4709], ["N", 0.5, 0.8333, 0.4709], ["N", 0.5, 0.3333, 0.4709], ["N", 0.6667, 0.6667, 0.4709], ["N", 0.8333, 1.0, 0.4709], ["N", 0.6667, 0.1667, 0.4709], ["N", 0.8333, 0.5, 0.4709], ["N", 0.0, 0.8333, 0.4709], ["N", 1.0, 0.3333, 0.4709], ["Ga", 0.1667, 0.6667, 0.4295], ["Ga", 0.3333, 1.0, 0.4295], ["Ga", 0.1667, 0.1667, 0.4295], ["Ga", 0.3333, 0.5, 0.4295], ["Ga", 0.5, 0.8333, 0.4295], ["Ga", 0.5, 0.3333, 0.4295], ["Ga", 0.6667, 0.6667, 0.4295], ["Ga", 0.8333, 1.0, 0.4295], ["Ga", 0.6667, 0.1667, 0.4295], ["Ga", 0.8333, 0.5, 0.4295], ["Ga", 0.0, 0.8333, 0.4295], ["Ga", 1.0, 0.3333, 0.4295], ["N", 0.0, 0.5, 0.4159], ["N", 0.1667, 0.8333, 0.4159], ["N", 0.0, 0.0, 0.4159], ["N", 0.1667, 0.3333, 0.4159], ["N", 0.3333, 0.6667, 0.4159], ["N", 0.3333, 0.1667, 0.4159], ["N", 0.5, 0.5, 0.4159], ["N", 0.6667, 0.8333, 0.4159], ["N", 0.5, 0.0, 0.4159], ["N", 0.6667, 0.3333, 0.4159], ["N", 0.8333, 0.6667, 0.4159], ["N", 0.8333, 0.1667, 0.4159], ["Ga", 0.0, 0.5, 0.3744], ["Ga", 0.1667, 0.8333, 0.3744], ["Ga", 0.0, 0.0, 0.3744], ["Ga", 0.1667, 0.3333, 0.3744], ["Ga", 0.3333, 0.6667, 0.3744], ["Ga", 0.3333, 0.1667, 0.3744], ["Ga", 0.5, 0.5, 0.3744], ["Ga", 0.6667, 0.8333, 0.3744], ["Ga", 0.5, 0.0, 0.3744], ["Ga", 0.6667, 0.3333, 0.3744], ["Ga", 0.8333, 0.6667, 0.3744], ["Ga", 0.8333, 0.1667, 0.3744], ["N", 0.1667, 0.6667, 0.3609], ["N", 0.3333, 1.0, 0.3609], ["N", 0.1667, 0.1667, 0.3609], ["N", 0.3333, 0.5, 0.3609], ["N", 0.5, 0.8333, 0.3609], ["N", 0.5, 0.3333, 0.3609], ["N", 0.6667, 0.6667, 0.3609], ["N", 0.8333, 1.0, 0.3609], ["N", 0.6667, 0.1667, 0.3609], ["N", 0.8333, 0.5, 0.3609], ["N", 0.0, 0.8333, 0.3609], ["N", 1.0, 0.3333, 0.3609], ["H", 0.3333, 1.0, 0.3392], ["H", 0.1667, 0.1667, 0.3392], ["H", 0.3333, 0.5, 0.3392], ["H", 0.5, 0.8333, 0.3392], ["H", 0.6667, 0.6667, 0.3392], ["H", 0.6667, 0.1667, 0.3392], ["H", 0.8333, 0.5, 0.3392], ["H", 0.0, 0.8333, 0.3392], ["H", 1.0, 0.3333, 0.3392], ["Ga", 0.9995, 0.5071, 0.9986], ["Ga", 0.1649, 0.8333, 0.9988], ["Ga", 0.9946, 0.0008, 0.9994], ["Ga", 0.1649, 0.3365, 0.0081], ["Ga", 0.3295, 0.6735, 0.9993], ["Ga", 0.3352, 0.1695, 0.999], ["Ga", 0.4993, 0.501, 0.9992], ["Ga", 0.6643, 0.8364, 0.0014], ["Ga", 0.501, 0.0024, 0.0012], ["Ga", 0.6674, 0.3357, 1.0], ["Ga", 0.832, 0.6702, 0.9986], ["Ga", 0.8314, 0.168, 0.9989], ["N", 0.1642, 0.6692, 0.014], ["N", 0.3308, 0.0018, 0.0131], ["N", 0.1663, 0.1681, 0.013], ["N", 0.3332, 0.5049, 0.0131], ["N", 0.4972, 0.8343, 0.0147], ["N", 0.4986, 0.3351, 0.0133], ["N", 0.6643, 0.6671, 0.0133], ["N", 0.8326, 0.0039, 0.0141], ["N", 0.6679, 0.1702, 0.0141], ["N", 0.8313, 0.5039, 0.0134], ["N", 0.9993, 0.8363, 0.0129], ["N", 0.9978, 0.3369, 0.0134], ["Ga", 0.1663, 0.6671, 0.0548], ["Ga", 0.3327, 0.9996, 0.0546], ["Ga", 0.1667, 0.1645, 0.0556], ["Ga", 0.336, 0.5032, 0.0556], ["Ga", 0.4998, 0.8336, 0.0554], ["Ga", 0.5002, 0.3335, 0.0547], ["Ga", 0.6672, 0.6668, 0.0547], ["Ga", 0.8334, 0.0008, 0.0551], ["Ga", 0.6669, 0.1672, 0.055], ["Ga", 0.833, 0.5008, 0.0546], ["Ga", 0.9999, 0.833, 0.0544], ["Ga", 0.997, 0.3338, 0.0556], ["N", 0.0, 0.5, 0.0686], ["N", 0.1667, 0.8333, 0.0686], ["N", 0.0, 0.0, 0.0686], ["N", 0.1667, 0.3333, 0.0686], ["N", 0.3333, 0.6667, 0.0686], ["N", 0.3333, 0.1667, 0.0686], ["N", 0.5, 0.5, 0.0686], ["N", 0.6667, 0.8333, 0.0686], ["N", 0.5, 0.0, 0.0686], ["N", 0.6667, 0.3333, 0.0686], ["N", 0.8333, 0.6667, 0.0686], ["N", 0.8333, 0.1667, 0.0686], ["Ga", 0.0, 0.5, 0.1101], ["Ga", 0.1667, 0.8333, 0.1101], ["Ga", 0.0, 0.0, 0.1101], ["Ga", 0.1667, 0.3333, 0.1101], ["Ga", 0.3333, 0.6667, 0.1101], ["Ga", 0.3333, 0.1667, 0.1101], ["Ga", 0.5, 0.5, 0.1101], ["Ga", 0.6667, 0.8333, 0.1101], ["Ga", 0.5, 0.0, 0.1101], ["Ga", 0.6667, 0.3333, 0.1101], ["Ga", 0.8333, 0.6667, 0.1101], ["Ga", 0.8333, 0.1667, 0.1101], ["N", 0.1667, 0.6667, 0.1236], ["N", 0.3333, 1.0, 0.1236], ["N", 0.1667, 0.1667, 0.1236], ["N", 0.3333, 0.5, 0.1236], ["N", 0.5, 0.8333, 0.1236], ["N", 0.5, 0.3333, 0.1236], ["N", 0.6667, 0.6667, 0.1236], ["N", 0.8333, 1.0, 0.1236], ["N", 0.6667, 0.1667, 0.1236], ["N", 0.8333, 0.5, 0.1236], ["N", 0.0, 0.8333, 0.1236], ["N", 1.0, 0.3333, 0.1236], ["Ga", 0.1667, 0.6667, 0.1651], ["Ga", 0.3333, 1.0, 0.1651], ["Ga", 0.1667, 0.1667, 0.1651], ["Ga", 0.3333, 0.5, 0.1651], ["Ga", 0.5, 0.8333, 0.1651], ["Ga", 0.5, 0.3333, 0.1651], ["Ga", 0.6667, 0.6667, 0.1651], ["Ga", 0.8333, 1.0, 0.1651], ["Ga", 0.6667, 0.1667, 0.1651], ["Ga", 0.8333, 0.5, 0.1651], ["Ga", 0.0, 0.8333, 0.1651], ["Ga", 1.0, 0.3333, 0.1651], ["N", 0.0, 0.5, 0.1787], ["N", 0.1667, 0.8333, 0.1787], ["N", 0.0, 0.0, 0.1787], ["N", 0.1667, 0.3333, 0.1787], ["N", 0.3333, 0.6667, 0.1787], ["N", 0.3333, 0.1667, 0.1787], ["N", 0.5, 0.5, 0.1787], ["N", 0.6667, 0.8333, 0.1787], ["N", 0.5, 0.0, 0.1787], ["N", 0.6667, 0.3333, 0.1787], ["N", 0.8333, 0.6667, 0.1787], ["N", 0.8333, 0.1667, 0.1787], ["Ga", 0.0, 0.5, 0.2201], ["Ga", 0.1667, 0.8333, 0.2201], ["Ga", 0.0, 0.0, 0.2201], ["Ga", 0.1667, 0.3333, 0.2201], ["Ga", 0.3333, 0.6667, 0.2201], ["Ga", 0.3333, 0.1667, 0.2201], ["Ga", 0.5, 0.5, 0.2201], ["Ga", 0.6667, 0.8333, 0.2201], ["Ga", 0.5, 0.0, 0.2201], ["Ga", 0.6667, 0.3333, 0.2201], ["Ga", 0.8333, 0.6667, 0.2201], ["Ga", 0.8333, 0.1667, 0.2201], ["N", 0.1667, 0.6667, 0.2337], ["N", 0.3333, 1.0, 0.2337], ["N", 0.1667, 0.1667, 0.2337], ["N", 0.3333, 0.5, 0.2337], ["N", 0.5, 0.8333, 0.2337], ["N", 0.5, 0.3333, 0.2337], ["N", 0.6667, 0.6667, 0.2337], ["N", 0.8333, 1.0, 0.2337], ["N", 0.6667, 0.1667, 0.2337], ["N", 0.8333, 0.5, 0.2337], ["N", 0.0, 0.8333, 0.2337], ["N", 1.0, 0.3333, 0.2337], ["H", 0.3333, 1.0, 0.2553], ["H", 0.1667, 0.1667, 0.2553], ["H", 0.3333, 0.5, 0.2553], ["H", 0.5, 0.8333, 0.2553], ["H", 0.6667, 0.6667, 0.2553], ["H", 0.6667, 0.1667, 0.2553], ["H", 0.8333, 0.5, 0.2553], ["H", 0.0, 0.8333, 0.2553], ["H", 1.0, 0.3333, 0.2553], ["Mg", 0.8252, 0.4928, 0.7061], ["O", 0.7956, 0.3168, 0.69], ["Mg", 0.7869, 0.4747, 0.8412], ["O", 0.0951, 0.0997, 0.8195], ["O", 0.1503, 0.9966, 0.6946], ["O", 0.3149, 0.9751, 0.7419], ["Mg", 0.0736, 0.6477, 0.8322], ["Mg", 0.8363, 0.7213, 0.8849], ["O", 0.8564, 0.4866, 0.7464], ["O", 0.5082, 0.0087, 0.9626], ["O", 0.664, 0.6735, 0.9089], ["O", 0.9884, 0.6474, 0.6883], ["O", 0.8561, 0.8816, 0.8611], ["O", 0.9902, 0.0067, 0.9605], ["O", 0.3408, 0.0021, 0.9141], ["Er", 0.4824, 0.1513, 0.8794], ["O", 0.4976, 0.9886, 0.8524], ["O", 0.8082, 0.989, 0.9155], ["Mg", 0.3042, 0.1253, 0.7205], ["O", 0.0309, 0.3406, 0.7464], ["O", 0.9748, 0.3345, 0.9117], ["Er", 0.3415, 0.4971, 0.6557], ["O", 0.563, 0.4721, 0.7617], ["O", 0.3262, 0.6634, 0.6328], ["O", 0.3306, 0.692, 0.961], ["Mg", 0.1962, 0.8802, 0.8823], ["O", 0.8982, 0.0525, 0.7546], ["Er", 0.1967, 0.3673, 0.7195], ["Mg", 0.8215, 0.3017, 0.8838], ["Mg", 0.5085, 0.1601, 0.9424], ["O", 0.722, 0.1269, 0.8022], ["Er", 0.9524, 0.9648, 0.7188], ["Mg", 0.8262, 0.997, 0.6496], ["O", 0.4543, 0.1436, 0.6936], ["Mg", 0.8175, 0.8494, 0.9413], ["Er", 0.1198, 0.7885, 0.7206], ["O", 0.3432, 0.836, 0.6909], ["O", 0.9897, 0.9973, 0.6335], ["Er", 0.7965, 0.6192, 0.7706], ["O", 0.2436, 0.0601, 0.8651], ["O", 0.6637, 0.3316, 0.9607], ["O", 0.8275, 0.1543, 0.6335], ["Er", 0.4984, 0.5468, 0.8733], ["Mg", 0.863, 0.2562, 0.8298], ["O", 0.0207, 0.3297, 0.8043], ["O", 0.1779, 0.3227, 0.633], ["O", 0.848, 0.5161, 0.9109], ["O", 0.7079, 0.5901, 0.8528], ["O", 0.6653, 0.8297, 0.6327], ["O", 0.2069, 0.6191, 0.8073], ["O", 0.2941, 0.5162, 0.8549], ["Er", 0.6904, 0.9636, 0.7758], ["O", 0.489, 0.9797, 0.6348], ["O", 0.9778, 0.4719, 0.6315], ["O", 0.0201, 0.8207, 0.9061], ["O", 0.6409, 0.0289, 0.7346], ["Mg", 0.5672, 0.1322, 0.82], ["O", 0.3383, 0.1754, 0.9592], ["Er", 0.2975, 0.8475, 0.78], ["Mg", 0.8219, 0.3096, 0.6498], ["Mg", 0.2017, 0.4479, 0.8201], ["Mg", 0.848, 0.3498, 0.9408], ["O", 0.3493, 0.3434, 0.689], ["O", 0.1637, 0.8297, 0.9592], ["Mg", 0.3644, 0.6833, 0.7083], ["O", 0.338, 0.5149, 0.9089], ["O", 0.5325, 0.5074, 0.6357], ["Er", 0.3769, 0.7665, 0.8407], ["Mg", 0.3532, 0.8619, 0.9404], ["Mg", 0.5098, 0.4791, 0.7216], ["O", 0.1967, 0.7128, 0.8702], ["O", 0.4856, 0.4947, 0.9598], ["O", 0.0178, 0.1807, 0.6966], ["O", 0.8348, 0.1777, 0.9602], ["O", 0.1964, 0.8484, 0.8188], ["O", 0.6701, 0.3281, 0.6331], ["O", 0.5114, 0.8628, 0.913], ["O", 0.9452, 0.7907, 0.7423], ["O", 0.868, 0.1527, 0.8627], ["O", 0.2502, 0.2256, 0.7477], ["Er", 0.0351, 0.0827, 0.8648], ["O", 0.3154, 0.4012, 0.7956], ["Er", 0.1401, 0.5039, 0.8874], ["Mg", 0.988, 0.6664, 0.9391], ["O", 0.5646, 0.751, 0.851], ["Er", 0.6892, 0.6929, 0.6667], ["Er", 0.4647, 0.6051, 0.7788], ["O", 0.4865, 0.3535, 0.9015], ["Er", 0.3236, 0.3337, 0.9293], ["O", 0.1285, 0.169, 0.9116], ["Er", 0.6825, 0.9511, 0.878], ["Er", 0.1217, 0.6261, 0.6587], ["Er", 0.3251, 0.9803, 0.6597], ["Er", 0.0221, 0.4958, 0.774], ["O", 0.8085, 0.8946, 0.6849], ["Mg", 0.9601, 0.1628, 0.9301], ["O", 0.5041, 0.6901, 0.6797], ["O", 0.1611, 0.8157, 0.6341], ["Mg", 0.73, 0.7574, 0.8321], ["O", 0.4132, 0.1468, 0.8021], ["O", 0.8316, 0.6845, 0.9591], ["Mg", 0.2372, 0.0409, 0.824], ["O", 0.3999, 0.5671, 0.7347], ["Mg", 0.4736, 0.0074, 0.7175], ["Mg", 0.6665, 0.0127, 0.9403], ["Mg", 0.4949, 0.82, 0.6508], ["Er", 0.8452, 0.2057, 0.7209], ["Er", 0.5346, 0.3255, 0.6652], ["O", 0.6644, 0.8452, 0.9629], ["O", 0.9004, 0.5718, 0.8058], ["Er", 0.491, 0.6869, 0.9367], ["O", 0.2084, 0.5226, 0.6878], ["O", 0.4715, 0.8154, 0.7905], ["Er", 0.1431, 0.1505, 0.6611], ["O", 0.6734, 0.2776, 0.8495], ["O", 0.185, 0.6785, 0.7491], ["O", 0.6528, 0.1846, 0.9105], ["O", 0.6579, 0.5125, 0.6943], ["O", 0.9887, 0.5144, 0.9609], ["Er", 0.0795, 0.1978, 0.7815], ["Mg", 0.4045, 0.2939, 0.7797], ["Er", 0.6724, 0.4971, 0.9326], ["O", 0.3352, 0.165, 0.6368], ["O", 0.9574, 0.4542, 0.8544], ["O", 0.6947, 0.7465, 0.7906], ["Er", 0.152, 0.997, 0.9348]]}, "structure_after_r2scan": {"lattice_angstrom": [[9.567, 5.524, 0.0], [-9.567, 5.524, 0.0], [0.0, 0.0, 47.19]], "sites_fractional": [["Ga", 0.9993, 0.4915, 0.5943], ["Ga", 0.1682, 0.8267, 0.5962], ["Ga", 0.0007, 0.9977, 0.5953], ["Ga", 0.1662, 0.3266, 0.5951], ["Ga", 0.3327, 0.6632, 0.5942], ["Ga", 0.3336, 0.1624, 0.5967], ["Ga", 0.5051, 0.4956, 0.5963], ["Ga", 0.6667, 0.8309, 0.5946], ["Ga", 0.5022, 0.9965, 0.5964], ["Ga", 0.666, 0.3269, 0.5957], ["Ga", 0.836, 0.6631, 0.5868], ["Ga", 0.8336, 0.1608, 0.5956], ["N", 0.1648, 0.6607, 0.5809], ["N", 0.3337, 0.9964, 0.5823], ["N", 0.1688, 0.1615, 0.5813], ["N", 0.3374, 0.4963, 0.5821], ["N", 0.5002, 0.8298, 0.5811], ["N", 0.4998, 0.3286, 0.582], ["N", 0.6676, 0.6633, 0.5811], ["N", 0.8337, 0.9949, 0.5808], ["N", 0.667, 0.1622, 0.5814], ["N", 0.8325, 0.4943, 0.5806], ["N", 0.0036, 0.8315, 0.5814], ["N", 0.0008, 0.3267, 0.5808], ["Ga", 0.1666, 0.6662, 0.5398], ["Ga", 0.3341, 0.0002, 0.5406], ["Ga", 0.1677, 0.1664, 0.5401], ["Ga", 0.3336, 0.4992, 0.5403], ["Ga", 0.4998, 0.8336, 0.5399], ["Ga", 0.4994, 0.3322, 0.5404], ["Ga", 0.6645, 0.6663, 0.539], ["Ga", 0.8336, 0.0001, 0.5399], ["Ga", 0.6665, 0.1654, 0.5402], ["Ga", 0.833, 0.4968, 0.5388], ["Ga", 0.003, 0.8358, 0.5392], ["Ga", 0.0002, 0.3317, 0.5398], ["N", 0.0, 0.5, 0.526], ["N", 0.1667, 0.8333, 0.526], ["N", 0.0, 0.0, 0.526], ["N", 0.1667, 0.3333, 0.526], ["N", 0.3333, 0.6667, 0.526], ["N", 0.3333, 0.1667, 0.526], ["N", 0.5, 0.5, 0.526], ["N", 0.6667, 0.8333, 0.526], ["N", 0.5, 0.0, 0.526], ["N", 0.6667, 0.3333, 0.526], ["N", 0.8333, 0.6667, 0.526], ["N", 0.8333, 0.1667, 0.526], ["Ga", 0.0, 0.5, 0.4845], ["Ga", 0.1667, 0.8333, 0.4845], ["Ga", 0.0, 0.0, 0.4845], ["Ga", 0.1667, 0.3333, 0.4845], ["Ga", 0.3333, 0.6667, 0.4845], ["Ga", 0.3333, 0.1667, 0.4845], ["Ga", 0.5, 0.5, 0.4845], ["Ga", 0.6667, 0.8333, 0.4845], ["Ga", 0.5, 0.0, 0.4845], ["Ga", 0.6667, 0.3333, 0.4845], ["Ga", 0.8333, 0.6667, 0.4845], ["Ga", 0.8333, 0.1667, 0.4845], ["N", 0.1667, 0.6667, 0.4709], ["N", 0.3333, 1.0, 0.4709], ["N", 0.1667, 0.1667, 0.4709], ["N", 0.3333, 0.5, 0.4709], ["N", 0.5, 0.8333, 0.4709], ["N", 0.5, 0.3333, 0.4709], ["N", 0.6667, 0.6667, 0.4709], ["N", 0.8333, 1.0, 0.4709], ["N", 0.6667, 0.1667, 0.4709], ["N", 0.8333, 0.5, 0.4709], ["N", 0.0, 0.8333, 0.4709], ["N", 1.0, 0.3333, 0.4709], ["Ga", 0.1667, 0.6667, 0.4295], ["Ga", 0.3333, 1.0, 0.4295], ["Ga", 0.1667, 0.1667, 0.4295], ["Ga", 0.3333, 0.5, 0.4295], ["Ga", 0.5, 0.8333, 0.4295], ["Ga", 0.5, 0.3333, 0.4295], ["Ga", 0.6667, 0.6667, 0.4295], ["Ga", 0.8333, 1.0, 0.4295], ["Ga", 0.6667, 0.1667, 0.4295], ["Ga", 0.8333, 0.5, 0.4295], ["Ga", 0.0, 0.8333, 0.4295], ["Ga", 1.0, 0.3333, 0.4295], ["N", 0.0, 0.5, 0.4159], ["N", 0.1667, 0.8333, 0.4159], ["N", 0.0, 0.0, 0.4159], ["N", 0.1667, 0.3333, 0.4159], ["N", 0.3333, 0.6667, 0.4159], ["N", 0.3333, 0.1667, 0.4159], ["N", 0.5, 0.5, 0.4159], ["N", 0.6667, 0.8333, 0.4159], ["N", 0.5, 0.0, 0.4159], ["N", 0.6667, 0.3333, 0.4159], ["N", 0.8333, 0.6667, 0.4159], ["N", 0.8333, 0.1667, 0.4159], ["Ga", 0.0, 0.5, 0.3744], ["Ga", 0.1667, 0.8333, 0.3744], ["Ga", 0.0, 0.0, 0.3744], ["Ga", 0.1667, 0.3333, 0.3744], ["Ga", 0.3333, 0.6667, 0.3744], ["Ga", 0.3333, 0.1667, 0.3744], ["Ga", 0.5, 0.5, 0.3744], ["Ga", 0.6667, 0.8333, 0.3744], ["Ga", 0.5, 0.0, 0.3744], ["Ga", 0.6667, 0.3333, 0.3744], ["Ga", 0.8333, 0.6667, 0.3744], ["Ga", 0.8333, 0.1667, 0.3744], ["N", 0.1667, 0.6667, 0.3609], ["N", 0.3333, 1.0, 0.3609], ["N", 0.1667, 0.1667, 0.3609], ["N", 0.3333, 0.5, 0.3609], ["N", 0.5, 0.8333, 0.3609], ["N", 0.5, 0.3333, 0.3609], ["N", 0.6667, 0.6667, 0.3609], ["N", 0.8333, 1.0, 0.3609], ["N", 0.6667, 0.1667, 0.3609], ["N", 0.8333, 0.5, 0.3609], ["N", 0.0, 0.8333, 0.3609], ["N", 1.0, 0.3333, 0.3609], ["H", 0.3333, 1.0, 0.3392], ["H", 0.1667, 0.1667, 0.3392], ["H", 0.3333, 0.5, 0.3392], ["H", 0.5, 0.8333, 0.3392], ["H", 0.6667, 0.6667, 0.3392], ["H", 0.6667, 0.1667, 0.3392], ["H", 0.8333, 0.5, 0.3392], ["H", 0.0, 0.8333, 0.3392], ["H", 1.0, 0.3333, 0.3392], ["Ga", 0.0006, 0.5082, 0.998], ["Ga", 0.1673, 0.8348, 0.9983], ["Ga", 0.9976, 0.0013, 0.9989], ["Ga", 0.1666, 0.3374, 0.0076], ["Ga", 0.3321, 0.6747, 0.9987], ["Ga", 0.3374, 0.1709, 0.9984], ["Ga", 0.5009, 0.5016, 0.9985], ["Ga", 0.6656, 0.8367, 0.0008], ["Ga", 0.5036, 0.0039, 0.0007], ["Ga", 0.6698, 0.3373, 0.9992], ["Ga", 0.8336, 0.6713, 0.9984], ["Ga", 0.8342, 0.169, 0.9983], ["N", 0.1663, 0.6701, 0.0135], ["N", 0.3333, 0.0033, 0.0127], ["N", 0.1684, 0.1691, 0.0127], ["N", 0.3353, 0.5059, 0.0127], ["N", 0.4994, 0.8358, 0.0143], ["N", 0.5008, 0.3362, 0.0129], ["N", 0.6655, 0.6677, 0.013], ["N", 0.8348, 0.0043, 0.0136], ["N", 0.6706, 0.1719, 0.0136], ["N", 0.8329, 0.505, 0.0132], ["N", 0.0013, 0.8366, 0.0128], ["N", 0.9995, 0.3384, 0.0131], ["Ga", 0.1664, 0.6673, 0.0544], ["Ga", 0.333, 0.9998, 0.0543], ["Ga", 0.167, 0.1646, 0.0552], ["Ga", 0.3363, 0.5035, 0.0552], ["Ga", 0.5, 0.8338, 0.055], ["Ga", 0.5006, 0.3337, 0.0543], ["Ga", 0.6673, 0.6668, 0.0544], ["Ga", 0.8335, 0.0008, 0.0547], ["Ga", 0.6672, 0.1675, 0.0546], ["Ga", 0.8331, 0.501, 0.0543], ["Ga", 0.0001, 0.8329, 0.0542], ["Ga", 0.9972, 0.334, 0.0552], ["N", 0.0, 0.5, 0.0686], ["N", 0.1667, 0.8333, 0.0686], ["N", 0.0, 0.0, 0.0686], ["N", 0.1667, 0.3333, 0.0686], ["N", 0.3333, 0.6667, 0.0686], ["N", 0.3333, 0.1667, 0.0686], ["N", 0.5, 0.5, 0.0686], ["N", 0.6667, 0.8333, 0.0686], ["N", 0.5, 0.0, 0.0686], ["N", 0.6667, 0.3333, 0.0686], ["N", 0.8333, 0.6667, 0.0686], ["N", 0.8333, 0.1667, 0.0686], ["Ga", 0.0, 0.5, 0.1101], ["Ga", 0.1667, 0.8333, 0.1101], ["Ga", 0.0, 0.0, 0.1101], ["Ga", 0.1667, 0.3333, 0.1101], ["Ga", 0.3333, 0.6667, 0.1101], ["Ga", 0.3333, 0.1667, 0.1101], ["Ga", 0.5, 0.5, 0.1101], ["Ga", 0.6667, 0.8333, 0.1101], ["Ga", 0.5, 0.0, 0.1101], ["Ga", 0.6667, 0.3333, 0.1101], ["Ga", 0.8333, 0.6667, 0.1101], ["Ga", 0.8333, 0.1667, 0.1101], ["N", 0.1667, 0.6667, 0.1236], ["N", 0.3333, 1.0, 0.1236], ["N", 0.1667, 0.1667, 0.1236], ["N", 0.3333, 0.5, 0.1236], ["N", 0.5, 0.8333, 0.1236], ["N", 0.5, 0.3333, 0.1236], ["N", 0.6667, 0.6667, 0.1236], ["N", 0.8333, 1.0, 0.1236], ["N", 0.6667, 0.1667, 0.1236], ["N", 0.8333, 0.5, 0.1236], ["N", 0.0, 0.8333, 0.1236], ["N", 1.0, 0.3333, 0.1236], ["Ga", 0.1667, 0.6667, 0.1651], ["Ga", 0.3333, 1.0, 0.1651], ["Ga", 0.1667, 0.1667, 0.1651], ["Ga", 0.3333, 0.5, 0.1651], ["Ga", 0.5, 0.8333, 0.1651], ["Ga", 0.5, 0.3333, 0.1651], ["Ga", 0.6667, 0.6667, 0.1651], ["Ga", 0.8333, 1.0, 0.1651], ["Ga", 0.6667, 0.1667, 0.1651], ["Ga", 0.8333, 0.5, 0.1651], ["Ga", 0.0, 0.8333, 0.1651], ["Ga", 1.0, 0.3333, 0.1651], ["N", 0.0, 0.5, 0.1787], ["N", 0.1667, 0.8333, 0.1787], ["N", 0.0, 0.0, 0.1787], ["N", 0.1667, 0.3333, 0.1787], ["N", 0.3333, 0.6667, 0.1787], ["N", 0.3333, 0.1667, 0.1787], ["N", 0.5, 0.5, 0.1787], ["N", 0.6667, 0.8333, 0.1787], ["N", 0.5, 0.0, 0.1787], ["N", 0.6667, 0.3333, 0.1787], ["N", 0.8333, 0.6667, 0.1787], ["N", 0.8333, 0.1667, 0.1787], ["Ga", 0.0, 0.5, 0.2201], ["Ga", 0.1667, 0.8333, 0.2201], ["Ga", 0.0, 0.0, 0.2201], ["Ga", 0.1667, 0.3333, 0.2201], ["Ga", 0.3333, 0.6667, 0.2201], ["Ga", 0.3333, 0.1667, 0.2201], ["Ga", 0.5, 0.5, 0.2201], ["Ga", 0.6667, 0.8333, 0.2201], ["Ga", 0.5, 0.0, 0.2201], ["Ga", 0.6667, 0.3333, 0.2201], ["Ga", 0.8333, 0.6667, 0.2201], ["Ga", 0.8333, 0.1667, 0.2201], ["N", 0.1667, 0.6667, 0.2337], ["N", 0.3333, 1.0, 0.2337], ["N", 0.1667, 0.1667, 0.2337], ["N", 0.3333, 0.5, 0.2337], ["N", 0.5, 0.8333, 0.2337], ["N", 0.5, 0.3333, 0.2337], ["N", 0.6667, 0.6667, 0.2337], ["N", 0.8333, 1.0, 0.2337], ["N", 0.6667, 0.1667, 0.2337], ["N", 0.8333, 0.5, 0.2337], ["N", 0.0, 0.8333, 0.2337], ["N", 1.0, 0.3333, 0.2337], ["H", 0.3333, 1.0, 0.2553], ["H", 0.1667, 0.1667, 0.2553], ["H", 0.3333, 0.5, 0.2553], ["H", 0.5, 0.8333, 0.2553], ["H", 0.6667, 0.6667, 0.2553], ["H", 0.6667, 0.1667, 0.2553], ["H", 0.8333, 0.5, 0.2553], ["H", 0.0, 0.8333, 0.2553], ["H", 1.0, 0.3333, 0.2553], ["Mg", 0.8319, 0.4848, 0.706], ["O", 0.808, 0.3079, 0.6914], ["Mg", 0.7973, 0.4697, 0.8409], ["O", 0.1055, 0.0972, 0.8185], ["O", 0.1555, 0.9903, 0.6949], ["O", 0.3229, 0.9631, 0.7412], ["Mg", 0.0862, 0.6484, 0.8305], ["Mg", 0.8445, 0.7069, 0.8854], ["O", 0.869, 0.4915, 0.7465], ["O", 0.5149, 0.013, 0.9621], ["O", 0.6634, 0.6717, 0.908], ["O", 0.9985, 0.6416, 0.689], ["O", 0.8648, 0.8724, 0.8611], ["O", 0.9992, 0.0054, 0.96], ["O", 0.3527, 0.0074, 0.9136], ["Er", 0.4961, 0.1495, 0.8788], ["O", 0.5084, 0.984, 0.8528], ["O", 0.8152, 0.9899, 0.9152], ["Mg", 0.31, 0.1151, 0.7213], ["O", 0.0394, 0.3362, 0.7455], ["O", 0.9835, 0.3405, 0.9106], ["Er", 0.3428, 0.4933, 0.656], ["O", 0.5778, 0.4766, 0.7613], ["O", 0.3278, 0.6583, 0.6334], ["O", 0.3388, 0.6947, 0.9604], ["Mg", 0.2102, 0.8818, 0.8818], ["O", 0.91, 0.0489, 0.754], ["Er", 0.2044, 0.3618, 0.7191], ["Mg", 0.8319, 0.2879, 0.8818], ["Mg", 0.514, 0.1637, 0.9414], ["O", 0.7302, 0.1127, 0.802], ["Er", 0.9601, 0.9591, 0.7182], ["Mg", 0.8297, 0.9918, 0.6503], ["O", 0.4591, 0.1411, 0.693], ["Mg", 0.8235, 0.8527, 0.9411], ["Er", 0.1226, 0.7826, 0.721], ["O", 0.3555, 0.8326, 0.689], ["O", 0.9959, 0.9987, 0.6339], ["Er", 0.8089, 0.6193, 0.7706], ["O", 0.2579, 0.06, 0.8637], ["O", 0.668, 0.3361, 0.9599], ["O", 0.8284, 0.1492, 0.6341], ["Er", 0.5067, 0.5464, 0.8728], ["Mg", 0.875, 0.2456, 0.8283], ["O", 0.0311, 0.3258, 0.8024], ["O", 0.1827, 0.3181, 0.6336], ["O", 0.8515, 0.5411, 0.9086], ["O", 0.7083, 0.5792, 0.852], ["O", 0.6652, 0.825, 0.6338], ["O", 0.2151, 0.6167, 0.805], ["O", 0.3056, 0.5201, 0.8535], ["Er", 0.7009, 0.9553, 0.7748], ["O", 0.4884, 0.9752, 0.6351], ["O", 0.9814, 0.4711, 0.6325], ["O", 0.0357, 0.8287, 0.9053], ["O", 0.6515, 0.0233, 0.7346], ["Mg", 0.5786, 0.1261, 0.8197], ["O", 0.3408, 0.178, 0.9586], ["Er", 0.3075, 0.8318, 0.7784], ["Mg", 0.8252, 0.3061, 0.6508], ["Mg", 0.2115, 0.447, 0.8188], ["Mg", 0.8495, 0.3464, 0.9396], ["O", 0.3492, 0.3386, 0.6873], ["O", 0.1692, 0.8343, 0.9588], ["Mg", 0.3609, 0.6748, 0.7095], ["O", 0.3451, 0.514, 0.9078], ["O", 0.5321, 0.504, 0.6361], ["Er", 0.3888, 0.7653, 0.8397], ["Mg", 0.3621, 0.8644, 0.9396], ["Mg", 0.5171, 0.4757, 0.7216], ["O", 0.2096, 0.7129, 0.8688], ["O", 0.488, 0.4956, 0.9589], ["O", 0.0265, 0.1724, 0.6969], ["O", 0.8421, 0.1786, 0.9595], ["O", 0.2174, 0.8494, 0.8167], ["O", 0.6726, 0.3263, 0.6341], ["O", 0.5211, 0.8627, 0.9123], ["O", 0.9558, 0.7903, 0.7424], ["O", 0.8784, 0.1423, 0.8619], ["O", 0.2625, 0.2251, 0.7472], ["Er", 0.0443, 0.0713, 0.8636], ["O", 0.3271, 0.4019, 0.7946], ["Er", 0.1502, 0.5042, 0.885], ["Mg", 0.9922, 0.6717, 0.9384], ["O", 0.573, 0.7478, 0.8507], ["Er", 0.6851, 0.6859, 0.6671], ["Er", 0.4773, 0.6015, 0.778], ["O", 0.4946, 0.352, 0.9016], ["Er", 0.3316, 0.3342, 0.9277], ["O", 0.1376, 0.1687, 0.9101], ["Er", 0.6932, 0.941, 0.8776], ["Er", 0.1282, 0.6229, 0.6591], ["Er", 0.3278, 0.9765, 0.66], ["Er", 0.0316, 0.4915, 0.7724], ["O", 0.8125, 0.8847, 0.6855], ["Mg", 0.9686, 0.1662, 0.928], ["O", 0.5044, 0.6803, 0.6807], ["O", 0.1653, 0.8112, 0.6349], ["Mg", 0.7374, 0.7501, 0.8317], ["O", 0.4326, 0.1553, 0.8023], ["O", 0.8319, 0.6846, 0.9588], ["Mg", 0.2529, 0.0413, 0.8224], ["O", 0.4023, 0.5575, 0.7349], ["Mg", 0.4857, 0.0054, 0.7167], ["Mg", 0.6723, 0.0132, 0.9394], ["Mg", 0.492, 0.8164, 0.6531], ["Er", 0.8574, 0.1949, 0.7209], ["Er", 0.5307, 0.3214, 0.6648], ["O", 0.6661, 0.8426, 0.9623], ["O", 0.9113, 0.5711, 0.8052], ["Er", 0.4949, 0.6855, 0.9355], ["O", 0.2108, 0.5153, 0.6877], ["O", 0.483, 0.8074, 0.7888], ["Er", 0.1501, 0.1484, 0.6617], ["O", 0.6876, 0.2708, 0.8493], ["O", 0.1933, 0.6699, 0.747], ["O", 0.6651, 0.19, 0.9102], ["O", 0.6607, 0.505, 0.6933], ["O", 0.985, 0.515, 0.9602], ["Er", 0.0917, 0.195, 0.7806], ["Mg", 0.4197, 0.2968, 0.7797], ["Er", 0.6757, 0.5011, 0.9323], ["O", 0.3371, 0.1592, 0.6372], ["O", 0.9727, 0.4501, 0.8533], ["O", 0.706, 0.7446, 0.7898], ["Er", 0.1609, 0.0008, 0.9339]]}, "definitions": "The barrier for holes is the channel's valence edge less the insulator's, and that for electrons is the insulator's conduction edge less the channel's. By our own rule, the glass's valence edge passes over one filled level for every 20 anions, which in oxides usually puts it 0.2 to 0.7 eV under the highest, and with nitrogen can put it further. Its conduction edge passes over up to as many empty levels that are spread over fewer than ten atoms.", "run_times": ["r²SCAN and HSE06 on the channel's crystal in our DFT code (4 atoms): 11 s on 16 vCPUs (Intel Xeon).", "melt, quench and vibrations of the glass with PET-MAD, 6 runs (108 atoms): 2,392 to 3,002 s each on 4 vCPUs (AMD EPYC).", "r²SCAN relaxation of the glass in our DFT code, 6 runs (108 atoms): 88 to 420 s each on 16 vCPUs (AMD EPYC, Intel Xeon).", "levels of the glass in our DFT code, once with HSE06 and twice with dielectric-dependent PBE0, 6 runs (108 atoms): 273 to 500 s each on 16 vCPUs (AMD EPYC, Intel Xeon).", "melt and quench of the insulator on the channel with PET-MAD, 10 runs (294 atoms): 1,045 to 2,207 s each on 16 vCPUs (AMD EPYC).", "r²SCAN relaxation of the stack in our DFT code, 10 runs (384 atoms): 454 to 1,208 s each on 16 vCPUs (AMD EPYC, Intel Xeon)."]}